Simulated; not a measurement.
{"formula": "CdSe", "space_group": "P6_3mc", "property": "point defect", "of": {"defect": "Cd vacancy"}, "method": {"name": "HSE06 supercell at one k-point, with the atoms relaxed from where r²SCAN+rVV10 left them after a search in PBEsol, and corrected for its size, with r²SCAN+rVV10's changes of energy in a larger supercell of 96 atoms", "program": "VASP 6.6.1, with our DFT code for the band gap and the permittivities, and pydefect 0.10.1 for the correction", "known_error": "This sort of defect wasn't checked systematically, but donors' levels deeper than 0.1 eV were 0.3 eV from measured ones on average, and anion vacancies' 0.5 eV; it binds localised holes less deeply than our study in r²SCAN, by up to 2 eV in the widest gaps; those tests had no larger supercell and no relaxation in the hybrid."}, "notes": ["Charges from +4 to −2 were calculated, in a supercell of 48 atoms whose images lie 11.1 Å apart. There, at one mean-value k-point, away from Γ, VASP relaxed 39 defect structures with PBEsol, and then, with r²SCAN+rVV10, the best at each charge that the defect held. A relaxation stops, often at its first step in the second functional, once it is predicted to gain under 4 meV more in the first or 8 meV in the second, and that gain is counted. One that runs out of steps may have up to 50 meV left. The size correction (after Kumagai and Oba) uses a static permittivity of 9.4 to 9.9 by axis.", "At a charge of 0 or above, the vacancy's holes can bond the anions around it in many ways. So further starting structures brought those anions together, or moved one towards the empty site. The most promising new structures, if any, were also relaxed in r²SCAN+rVV10, and count where it finds them clearly lower. A still lower one isn't ruled out."], "caution": "Some of these results are doubtful; see the notes after them.", "values": {"host_band_gap_eV": 1.58, "stable_charges": [2, 0, -2], "further_charges_may_be_stable": true, "transition_levels": [{"charges": "+2/0", "above_valence_band_eV": 0.52, "below_conduction_band_eV": 1.06}, {"charges": "0/-2", "above_valence_band_eV": 0.74, "below_conduction_band_eV": 0.85}]}, "structure": {"cell": {"a": 4.317, "c": 7.042}, "sites": [["Cd", "2b", "1/3", "2/3", 0], ["Se", "2b", "1/3", "2/3", 0.3757]], "relaxed_in": "r²SCAN+rVV10", "starting_structure": "a measured one from the Crystallography Open Database"}, "ground_state": {"method": "r²SCAN+rVV10", "program": "our DFT code", "energy_above_hull_meV_per_atom": 0, "magnetic_order": "none"}, "notes_on_the_results": {"notes": ["VASP then relaxed the perfect cell and eight of the defect's structures in HSE06, on the same lattice but without dispersion forces. The perfect cell's atoms hardly moved. The valence-band top is the perfect cell's highest level, moved by r²SCAN's step from its k-point to the true top, and the gap of 1.6 eV is HSE06's by our DFT code.", "With r²SCAN+rVV10, VASP also relaxed the states that are stable or nearly so in a larger supercell, of 96 atoms whose images lie 14.1 Å apart, and corrected them likewise. That changed their energies by +0.02 eV at +2, +0.07 eV at 0, 0.00 eV at −1 and −0.04 eV at −2. HSE06 wasn't run in that cell, and its energies at those charges are given the same changes.", "As the Fermi level rises through the gap, the defect's charge goes from +2 to 0, then −2. (+2/0) lies 0.52 eV above the valence-band top and 1.06 eV below the conduction-band bottom. It takes more than one electron at once, and there the charge +1 lies at most 0.52 eV higher (which is what a free hole adds to the charge of 0), so the size of any negative U isn't known. (0/−2) lies 0.74 eV above the valence-band top and 0.85 eV below the conduction-band bottom. It takes more than one electron at once, but there the charge −1 lies 0.09 eV higher, so near that a negative U isn't shown.", "Counting from the valence-band top, the study from r²SCAN+rVV10's energies, in the same gap, has (+2/−1) unsettled at 0.34 eV; (−1/−2) at 0.84 eV. That study's energy at a charge of −1 isn't plain r²SCAN's, whose self-interaction tends to spread a carrier. The trapped hole's energy is taken from its orbital, as calculated in the same structure without that carrier.", "At a charge of −2, its 4 nearest Se (at first 2.64 Å away) move about 0.25 Å inwards. At a charge of 0, one Se atom nearby moves 1.0 Å towards the site, and then has 1 Se at 2.38 Å and 2 Cd at 2.69 Å, while one other Se atom moves 0.9 Å towards the site. At a charge of +2, one Se atom nearby moves 3.3 Å, into the empty site, and then has 3 Se at 2.52 to 2.57 Å.", "At a charge of +4 it can rearrange, but the best such structure that was found misses being stable by 0.67 eV where it comes nearest: one Se atom nearby moves 2.7 Å, into the empty site, and then has 3 Se at 2.36 to 2.39 Å.", "The defect's own relaxation in HSE06 gained 0.04 eV at +4, 0.02 eV at +3, 0.01 eV at +2, 0.01 eV at 0, 0.05 eV at −1 and 0.01 eV at −2. With self-interaction taken out, the study in r²SCAN traps a hole 0.84 eV from the valence-band top, at a charge of −1. Methods can differ by half an eV or more on such a carrier, even on one structure.", "The following capture's numbers are only for information, and aren't settled, since one of its two states isn't counted as stable. At a charge of −1 the defect can capture a hole from the valence-band top, which frees 0.83 eV. The atoms then move, by 16.3 amu^½ Å in mass-weighted distance, and give 0.94 eV to phonons, which is more than that, so it gives off no light. Of that relaxation, 0.05 eV is the correction for the cell's size, mostly for the ions' polarisation beyond it. The motion and its forces are only those within the cell. By the forces that set off that motion, the phonons' mean energy is 3 meV, and so the Huang–Rhys factor is 278. The two states' parabolas cross 0.00 eV up, which is the classical barrier to capture without light. Any error in HSE06's gap passes into these energies. This capture is at the level (0/−1), 0.83 eV above the valence-band top and 0.75 eV below the conduction-band bottom. That isn't among the levels above, since the state at a charge of −1 misses being stable by 0.09 eV where it comes nearest. In that state, with one unpaired electron and 59% of the atoms' spin on one Se, its 4 nearest Se (at first 2.64 Å away) move by up to 0.3 Å inwards.", "These further numbers aren't settled. A state at a charge of +1 isn't counted, since a carrier is held only weakly or loosely, and a distortion that wasn't calculated might trap it. If it is counted, then by HSE06's own states, at +4, +3, +2, +1, 0, −1 and −2, the uncounted state at a charge of +1 misses being stable by 0.43 eV. The energy of so spread a hole depends on the cell. At its one k-point, the perfect crystal's highest filled level lies 0.17 eV below the valence-band top, and the hole gains up to 0.10 eV by exchange with itself.", "At a charge of +2 it has in effect become Se on Cd's site beside a vacancy of Se. No barrier to that change was calculated, so a plain vacancy may persist, with other levels. Only the nearest neighbours are listed, so longer bonds may be left out.", "The remaining notes are on the crystal's structure and ground state.", "At its size, the gap in r²SCAN+rVV10 is typically 20 to 40% too narrow, by our tests, and can be under half the real one."]}, "run_times": {"this_property": ["Our DFT code, r²SCAN single point, 2 runs (4 atoms): 6 s (108 k-points) and 7 s (486 k-points) on 4 vCPUs (AMD EPYC).", "Our DFT code, r²SCAN single point with band energies, 3 runs (4 atoms): from 5 s (108 k-points, bands at 3 k-points) to 8 s (108 k-points, bands at 64 k-points) on 4 vCPUs (AMD EPYC), summing to 20 s.", "Our DFT code, HSE06 single point (4 atoms, 196 k-points): 13 s on 16 vCPUs (AMD EPYC).", "Our DFT code, r²SCAN DFPT Γ-point phonons, permittivity and Born charges with their ground state (4 atoms, 245 k-points, 700-point k-mesh for the density and further k-points of its own for the field's response): 83 s on 4 vCPUs (AMD EPYC).", "pydefect, finite-size charge corrections, 60 runs: 2 to 4 s each on 4 vCPUs, summing to 2.6 min.", "Its runs, timed or not, include those on the perfect crystal, and the semilocal search for the defect's structures."]}}